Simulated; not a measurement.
{"formula": "RbTbSe2", "space_group": "R-3m", "property": "effective masses", "method": {"name": "r²SCAN+rVV10 without spin–orbit coupling or phonons, as the bare bands' conductivity masses, averaged over each edge's carriers at 300 K", "program": "Our DFT code and BoltzTraP2 26.3.1", "known_error": "We have no test with 4f electrons in the core, and in our tests against HSE06 with spin–orbit coupling, r²SCAN's mean masses were 8% off for the electrons of 12 semiconductors and 13% off for the holes of nine, which were mostly too light."}, "notes": ["A carrier's mass is the harmonic mean over directions.", "The distance to the next band is the least at one k-point, among the states within 0.1 eV of the edge.", "Real 4f levels, which are left out, can lie within the gap, and then take the place of a band edge.", "Spin–orbit coupling splits a degenerate valence top, and can make the holes' density-of-states mass lighter.", "Coordinates of k are in the reciprocal axes of the conventional cell.", "The remaining notes are on the crystal's structure and ground state.", "Tb is calculated as trivalent, with its 4f electrons held in the core, so their moment and levels are left out. Its PAW file is pslibrary's, regenerated with an added f projector that was set by agreement with VASP.", "The gap in r²SCAN+rVV10 is usually too narrow, but the 4f levels that are left out, above all Pr's and Tb's, can really lie inside a wide gap, and make the real one narrower still."], "structure": {"cell": {"a": 4.207, "c": 23.691}, "sites": [["Rb", "3a", 0, 0, 0], ["Tb", "3b", 0, 0, 0.5], ["Se", "6c", 0, 0, 0.2327]], "relaxed_in": "r²SCAN+rVV10", "starting_structure": "a measured one from the Crystallography Open Database"}, "values": {"electron_mass_mₑ": 0.51, "electron_masses_by_direction_mₑ": {"in the ab plane": 0.45, "along c": 0.68}, "electron_density_of_states_mass_mₑ": 1.3, "effective_density_of_conduction_states_at_300_K_per_cm3": 3.8e+19, "conduction_bottom_at": "zone-boundary point k = (0, 0.5, 1)", "distance_to_the_next_conduction_band_eV": 2.41, "hole_mass_mₑ": 0.7, "hole_masses_by_direction_mₑ": {"in the ab plane": 0.5, "along c": 3.4}, "hole_density_of_states_mass_mₑ": 1.4, "effective_density_of_valence_states_at_300_K_per_cm3": 4.3e+19, "valence_top_at": "Γ", "distance_to_the_next_valence_band_eV": 0.0}, "ground_state": {"method": "r²SCAN+rVV10", "program": "our DFT code", "energy_above_hull_meV_per_atom": 0, "magnetic_order_without_4f_moments": "none"}, "notes_on_the_results": {"notes": ["Two bands meet at the valence top."]}, "run_times": {"this_property": ["Our DFT code, r²SCAN+rVV10 single point with band energies, 6 runs (4 atoms, 100 k-points): from 7 s (bands at 58 k-points) to 16 s (bands at 320 k-points) on 4 vCPUs (AMD EPYC), summing to 74 s.", "BoltzTraP2, band interpolation and Boltzmann transport (4 atoms, 4 bands, 619 irreducible k-points): 42 s on 4 vCPUs (Intel Xeon).", "Together these used 7.7 vCPU-minutes."]}}